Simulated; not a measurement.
{"formula": "BaZnZr2N4", "space_group": "Cmcm", "property": "electric field gradients and quadrupole couplings", "method": {"name": "r²SCAN", "program": "dft", "known_error": "In our tests on 74 crystals, 83 quadrupole couplings of various elements lay typically 10% from the measured ones, and within 25% four times in five, though small ones can be far off."}, "notes": ["The gradients are for atoms at rest. Vzz is the tensor's principal value of largest size. A coupling is the size of eQVzz/h, for the isotope's tabulated quadrupole moment Q (Stone, IAEA, INDC(NDS)-0833, 2021). A site's number counts its element's sites in the structure's order."], "caution": "Some of these results are doubtful; see the notes after them.", "structure": {"cell": {"a": 3.38, "b": 11.412, "c": 11.536}, "sites": [["Ba", "4c", 0, 0.0986, 0.25], ["Zn", "4c", 0, 0.83, 0.25], ["Zr", "8f", 0, 0.3644, 0.0499], ["N", "4a", 0, 0, 0], ["N", "4c", 0, 0.4189, 0.25], ["N", "8f", 0, 0.2556, 0.5994]], "relaxed_in": "r²SCAN", "starting_structure": "a calculated one from the Alexandria database"}, "values": {"sites": {"Ba": {"Vzz_1e21_V_per_m2": 9.35, "asymmetry": 0.95, "isotope": "137Ba", "quadrupole_coupling_size_MHz": 53.4, "highest_NQR_line_MHz": 30.4}, "Zn": {"Vzz_1e21_V_per_m2": -4.32, "asymmetry": 0.91, "isotope": "67Zn", "quadrupole_coupling_size_MHz": 12.8, "highest_NQR_line_MHz": 3.42}, "Zr": {"Vzz_1e21_V_per_m2": 3.77, "asymmetry": 0.59, "isotope": "91Zr", "quadrupole_coupling_size_MHz": 16.1, "highest_NQR_line_MHz": 4.55}, "N1": {"Vzz_1e21_V_per_m2": -1.89, "asymmetry": 0.2, "Vzz_axis": "at 46° to its shortest bond (to Zr)", "isotope": "14N", "quadrupole_coupling_size_MHz": 0.934, "highest_NQR_line_MHz": 0.748}, "N2": {"Vzz_1e21_V_per_m2": 1.9, "asymmetry": 0.79, "Vzz_axis": "along a", "isotope": "14N", "quadrupole_coupling_size_MHz": 0.939, "highest_NQR_line_MHz": 0.89}, "N3": {"Vzz_1e21_V_per_m2": -0.98, "asymmetry": 0.86, "Vzz_axis": "along a", "isotope": "14N", "quadrupole_coupling_size_MHz": 0.485, "highest_NQR_line_MHz": 0.468}}}, "ground_state": {"method": "r²SCAN", "program": "dft", "energy_above_hull_meV_per_atom": 0, "magnetic_order": "none"}, "notes_on_the_results": {"notes": ["By Löwdin's projections, N1's p orbital along the axis of Vzz holds 1.47 electrons, and the two across it 1.40 each on average; N2's p orbital along the axis of Vzz holds 1.48 electrons, and the two across it 1.50 each on average; N3's p orbital along the axis of Vzz holds 1.46 electrons, and the two across it 1.44 each on average. These counts move charge from anions to cations, so they compare only between sites with like neighbours, and to about 0.03 electron. In our tests an imbalance of under 0.2 electron followed the gradient poorly.", "Where the asymmetry is near 1, Vzz's sign and axis say little.", "The remaining notes are on the crystal's structure and ground state.", "At its size, the gap in r²SCAN is typically 20 to 40% too narrow, by our tests, and can be under half the real one."]}, "run_times": {"this_property": ["r²SCAN single point with electric field gradients (16 atoms, 192 k-points): 22 s on 4 vCPUs (AMD EPYC).", "r²SCAN single point (16 atoms, 192 k-points): 33 s on 4 vCPUs (AMD EPYC).", "Together these used 3.7 vCPU-minutes."]}}